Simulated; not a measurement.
{"material": "amorphous Ge₃₂Sb₂₉Te₂₉Se₁₀", "nominal_atomic_percent": {"Ge": 32.0, "Sb": 29.0, "Se": 10.0, "Te": 29.0}, "how_its_cells_were_made": "A learned potential (a NEP) cooled 6 melts of about 100 atoms (starting temperature 1200 K) at 0.7 K/ps, under 0.3 GPa, and another, PET-MAD, annealed them. VASP, in r²SCAN+rVV10 without spin, then relaxed each glass's atoms and volume at 0 K. The melts were cooled under a load, which was chosen to bring six trial glasses near their measured densities. So fast a quench leaves more disorder than a real glass has, and the composition may really crystallise or unmix.", "cells": 6, "density": {"method": "The volume that VASP's r²SCAN+rVV10 gave after the learned potential's quench.", "known_error": "It was about 4% under the measured density in 32 chalcogenide glasses and films.", "g_per_cm3": 5.63}, "thermal_conductivity": {"method": "Calculated by the harmonic theory of Allen and Feldman, in r²SCAN+rVV10 without spin, by our plane-wave PAW DFT code. That relaxed each cell's atoms again at its volume, to 0.003 eV/Å, and found its force constants by perturbation theory, at 300 eV and Γ. They were interpolated to 4×4×4 wavevectors. The long-ranged forces of the Born charges are left out in every cell, where the filled and empty levels at that k-point, which may be a defect's, lie within 0.5 eV, and the levels there are smeared by 0.05 eV. A mode's diffusivity sums its couplings to the others by the heat flux, and we gave that sum's delta function a Gaussian's standard deviation of 0.32 to 0.33 meV, which is four spacings of the lower half of the modes. The modes have Bose–Einstein statistics, and the structure is frozen at every temperature. Anharmonicity, the long free paths of sound waves, any electrons' heat and a film's interfaces are left out.", "known_error": "It usually reads low, and it failed its check on changes. For about 35 chalcogenide glasses and films at room temperature, it gave a median of about 0.75 of the measured value, and 0.6 to 1.15 for eight in ten. Most bulk selenides read about 0.7, as did Ge₂Sb₂Te₅, the best-measured film, while one laboratory's films and two Te-rich glasses mostly read high. It followed the changes among bulk Ge–Ga–Se glasses, but among like tellurides it did worse than assuming none. Other temperatures are unchecked, and many such glasses soften or crystallise below 600 K.", "numerical_tests": "In tests on about ten chalcogenide cells, another k-point moved the value at 300 K by up to 4%, and the recommended 500 eV by about 1% at most. Leaving out the Born charges' forces lowered it by 2 to 6%. VASP's force constants, with our own sum, gave 7% more in one cell. Twice the atoms moved GeSe₂'s by −1 ± 3%.", "at_300_k_w_per_m_k": 0.163, "its_standard_error_over_the_cells": 0.002, "by_cell_at_300_k_w_per_m_k": {"1": 0.158, "2": 0.165, "3": 0.168, "4": 0.161, "5": 0.159, "6": 0.165}, "thermal_diffusivity_at_300_k_mm2_per_s": 0.124, "by_temperature_w_per_m_k": {"100 K": 0.151, "150 K": 0.158, "200 K": 0.161, "250 K": 0.162, "300 K": 0.163, "400 K": 0.164, "500 K": 0.164, "600 K": 0.164}, "notes_on_the_results": {"cautions": ["Cell 6: It had an imaginary mode of 5.0 cm⁻¹ at Γ, and was pushed along that and relaxed again."]}}, "minimum_thermal_conductivity": {"method": "Cahill and Pohl's formula, for comparison, with the speeds of sound from Voigt's averages of VASP's r²SCAN+rVV10 elastic constants. For those a learned potential proposed how the ions follow a strain.", "known_error": "It reads high. For about 35 chalcogenides, the value at 300 K was a median 1.3 times the measured one, and 1.1 to 2.1 for eight in ten. Such cells' Young's moduli average about 14% under the measured ones, so the speeds are probably a little low.", "longitudinal_and_transverse_speeds_km_per_s": [2.59, 1.45], "at_300_k_w_per_m_k": 0.31, "at_high_temperature_w_per_m_k": 0.31}, "thermodynamics": {"method": "Our harmonic sums over the same r²SCAN+rVV10 modes of our DFT code, at constant volume.", "known_error": "They weren't checked against measurements. They leave out anharmonicity, expansion, the glass transition and the configurational entropy.", "heat_capacity_j_per_g_k": {"100 K": 0.187, "150 K": 0.213, "200 K": 0.224, "250 K": 0.23, "300 K": 0.233, "400 K": 0.237, "500 K": 0.238, "600 K": 0.239}, "vibrational_entropy_at_300_k_j_per_k_and_mole_of_atoms": 45.1, "zero_point_energy_mev_per_atom": 21.5}, "vibrations": {"method": "Our sums over the same harmonic r²SCAN+rVV10 modes and Allen–Feldman diffusivities of our DFT code, with the cells pooled. A participation ratio is 1 where all atoms share a mode's energy equally.", "known_error": "They weren't checked against measurements. In four cells of various glasses, VASP's wavenumbers agreed within about 5 cm⁻¹ (root mean square). So small a cell describes the lowest band poorly, and overstates a localised mode's participation ratio.", "columns": ["per cent of the modes", "their mean diffusivity in mm²/s", "per cent of the conductivity at 300 K", "their mean participation ratio at Γ"], "by_wavenumber_per_cm": {"0 to 20": [2.2, 0.562, 10.1, 0.33], "20 to 40": [9.1, 0.306, 23.0, 0.44], "40 to 60": [14.2, 0.219, 25.9, 0.48], "60 to 80": [14.6, 0.163, 19.7, 0.48], "80 to 100": [10.4, 0.107, 9.1, 0.39], "100 to 120": [5.9, 0.062, 3.0, 0.23], "120 to 140": [6.9, 0.049, 2.7, 0.22], "140 to 160": [9.2, 0.041, 3.0, 0.21], "160 to 180": [7.5, 0.028, 1.6, 0.16], "180 to 200": [5.4, 0.017, 0.7, 0.1], "200 to 220": [6.3, 0.013, 0.7, 0.09], "220 to 240": [3.8, 0.007, 0.2, 0.06], "240 to 260": [2.6, 0.005, 0.1, 0.06], "260 to 280": [1.7, 0.004, 0.1, 0.05], "280 to 300": [0.3, 0.002, 0.0, 0.03]}}, "run_times": ["r²SCAN+rVV10 relaxation, perturbation theory and Allen–Feldman sums in our DFT code, 6 runs (97 to 103 atoms): 897 to 2,664 s each on 16 vCPUs (AMD EPYC)."]}